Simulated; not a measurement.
{"defect": "a dangling bond on O, backed by two Al", "passivant": "H", "place": "1.5 Å into the amorphous Al₂O₃ from interface 1, monolayer WSe₂ under amorphous Al₂O₃", "stack": "amorphous Al₂O₃ on monolayer WSe₂", "series": ["one dangling bond's passivants (at H216, a dangling bond on O, backed by two Al) in a stack of amorphous Al₂O₃ on monolayer WSe₂, by the passivant", "H on the dangling bonds in a stack of amorphous Al₂O₃ on monolayer WSe₂"], "model": "The clean cell has 220 atoms and is 13.2 × 11.4 Å in the plane. It repeats 6 Å of monolayer WSe₂ and 13 Å of amorphous Al₂O₃, with no vacuum. The periodic stack alternates unstrained monolayer WSe₂ with amorphous Al₂O₃, whose outermost O atoms are 11 Å apart, across van der Waals gaps. The oxide's faces have 2.7 H atoms per nm², in six hydroxyl groups and one water molecule that is bound to Al. The oxide was melted and quenched alone, between flat walls, on the learned potential NEP89, and then annealed on the learned potential PET-MAD, while a restraint kept the film from polarising along the normal. This one was chosen from 8 that r²SCAN+rVV10 relaxed, by their energies, gaps, built-in fields and odd coordinations. r²SCAN+rVV10 aged it by keeping whichever of 126 local disturbances lowered it, and relaxed its atoms and its period. It is one model of many possible local structures.", "method": "Plane-wave PAW DFT in our DFT code, with waves that fade out about a cutoff of 510 eV and end at 561, the one k-point (¼, ¼, ¼) and 0.01 eV of Gaussian smearing. The meta-GGA r²SCAN and the screened hybrid HSE06 each relaxed all the atoms, at a fixed lattice. In this stack r²SCAN has rVV10 and HSE06 has D3(BJ), and the others have no dispersion. In the model that corrects for periodic images, the sheet has its bulk crystal's permittivities over one layer's spacing, and a further 0.6 Å of vacuum, with smoothed edges, parts it from the insulator on each side. That width was fitted to the far atoms' potentials in 58 charged states of such stacks with glasses, and in five with h-BN. The learned potential PET-MAD, which knows no charge, relaxed 11 starts of the bare defect and 14 with the passivant, and proposed their forms. Rough neutral single points, and then the relaxed states' orbitals, suggested which charges could be stable with the Fermi level between about -1.6 and 3.0 eV on HSE06's scale below. No charge past ±4 was tried, nor past ±2 in a cell that differs from the clean one only by an O atom or an added H. r²SCAN relaxed the likeliest forms, and any that were built by rule, with the charge +1, 0 or −1 when bare and 0 with the passivant. In each charge that the passivated one held, it also relaxed any new form among the lowest two that another learned potential found from those forms and 32 or more distortions. HSE06 relaxed the lowest of them, and further starts. Each charge's lowest state was then solved again with a free spin and a search for lower electronic states. A charge counts only if it stays at the defect, and its periodic images are removed by this study's own solution of Komsa and Pasquarello's model for layered dielectrics. The single points are only of the charges that HSE06 holds. So small a cell can't show a shallow level. A layer's band edges are calculated apart, in the same functional on a k-mesh, and lined up by the potential at its inner atoms. They are the bulk material's, and lack a thin layer's confinement, though a monolayer's are those of the lone sheet. A crystal's have r²SCAN's shift from spin–orbit coupling, which nothing else has, and a glass's lie in the tails of its bands. No energy has vibrations or temperature.", "known_errors": "Against 10 measured activation energies of H₂'s reaction with dangling bonds and of the H's loss, with zero-point terms, HSE06 was 0.35 eV off on average (16% of their size). That missed our marks, but beat predicting no change between like cases. The others' mean misses were: HISS 0.36 eV (17%), r²SCAN 0.39 eV (18%). At the Si and Ge of a channel, its barriers counted from H₂ in the gas were on average 0.33 eV too low (21%), and its energies to free an H atom 0.48 eV too high (18%). Some of the measured barriers count from H₂ dissolved in the oxide, which could move that first error by 0.1 eV (6%) either way. Those are all in Si, SiGe, SiC or SiO₂, and no other material's, passivant's or step's energy was checked. r²SCAN's anharmonic X–H stretches were on average 2.6% from 12 measured ones, some of them on free surfaces. That failed our check, as it did no better between like cases than predicting no change. Against 10 measured levels of dangling bonds at Si and SiC under SiO₂, HSE06 was 0.58 eV off on average (28% of the gap). That failed our check, as it did no better between like cases than predicting no change. On Si its +1/0 levels were on average 0.31 eV too low (28%), and its 0/−1 levels 0.13 eV too high (12%). On SiC those of a C adatom over a second-layer C, which may not be the measured centre, were 2.01 eV too high (62%). Against 46 measured levels of main-group defects in bulk crystals, placed in the middle of such stacks' channels, HSE06 gave a value for 43, and was 0.13 eV off on average (7% of the gap). That missed our marks, but beat predicting no change between like cases. Against 24 measured levels of transition metals placed likewise, HSE06 was 0.18 eV off on average (13% of the gap). That passed our check. Against 9 measured levels in insulators, which are less surely assigned, HSE06 gave a value for 7, and was 0.54 eV off on average (8% of the insulator's calculated gap), mostly too low. That missed our marks, but beat predicting no change between like cases. Against 36 measured valence offsets at insulators, HSE06 was 0.73 eV off on average (36% of their size), mostly too low. That missed our marks, but beat predicting no change between like cases. HSE06's isotropic hyperfine couplings were a median of 22% from 9 measured ones. That missed our marks, but beat predicting no change between like cases. A 4×4 k-mesh moved r²SCAN's formation energies of seven defects by up to 0.03 eV (about 1%) in a stack on Si that is 12 Å wide, and a Si vacancy's by 0.18 eV (about 5%) in one of 11 Å. The search for forms had one round unless the method says two, and it can miss a lower one, above all in a glass. After one round, a harder search put some charge over 0.1 eV lower in r²SCAN in 18 of 70 random defects, by 0.55 eV on average (19% of those formation energies) and up to 1.3. After two, a third round did so in 8 of 50 others, by 0.47 eV on average (23% of those formation energies) and up to 1.0. A state with fewer than two unpaired electrons had our DFT code's light search for lower electronic states, and its standard one lowered none of 180 such states. In 139 defects, VASP's r²SCAN levels on the same structures differed by 0.02 eV on average (0.8% of the first layer's HSE06 gap). In 73 cases drawn at random, a wider search from another seed found a passivated form over 0.1 eV lower in r²SCAN for 21, by up to 3.44 eV (74% of its binding energy). In 69 cases, VASP's r²SCAN binding energy on the same structures differed by 0.03 eV on average (0.5%).", "notes": ["The passivated site is the clean stack's own, which was built round this H.", "In each charge the search preferred forms in which the passivant stays as a cap on that atom. One with other bonds can be lower.", "The lone interstitial: In HSE06's charge +1 it brings the new bond O197–H221. In HSE06's charge −1 it brings the new bonds Al52–O200, Al74–H221, Al88–O153, Al88–H221 and Al100–O211.", "Bare: In HSE06's charge 0 the whole sheet has slid along the film, as only so small a cell allows. That is in its energy.", "Bare: The defect may have further levels in its own layer's wider gap, since a charge whose orbital lies in the bands of monolayer WSe₂ can't be kept on it here.", "Bare: At a level outside the gap of monolayer WSe₂, one of the two charges would in time give its carrier to those bands. It stays at the defect here, since this thin cell's gap is wider or its own atoms hold it.", "With the passivant: No other charge was run, as no form had an orbital at the defect that could take one in that range. This cell can't show a shallow level.", "With the passivant: The defect may have further levels in its own layer's wider gap, since a charge whose orbital lies in the bands of monolayer WSe₂ can't be kept on it here."], "conventions": "Edges, levels and orbitals count from each functional's own valence edge of monolayer WSe₂, where that layer comes nearest to the bare defect, though a lone interstitial inside that layer counts from the edge at its own place. A built-in field makes that edge vary with depth, which moves any energy that changes the charge. A binding energy is what it takes to remove the passivant, and a reaction energy is negative where passivation gives energy off. An energy at an edge or at mid-gap has the Fermi level there in monolayer WSe₂, and each defect in its lowest held charge. Atoms keep their numbers in the clean stack, added ones follow those, and z runs across the layers. Each near atom is at its periodic image nearest the defect, so a bond may cross the cell's edge. An IAO charge is an atom's charge in our DFT code's intrinsic atomic orbitals.", "band_edges_eV": {"HSE06": {"monolayer WSe₂": {"valence": 0.0, "conduction": 1.75}, "amorphous Al₂O₃": {"valence": -2.39, "conduction": 3.05}}, "HISS": {"monolayer WSe₂": {"valence": 0.0, "conduction": 1.82}, "amorphous Al₂O₃": {"valence": -2.99, "conduction": 3.52}}, "TASK": {"monolayer WSe₂": {"valence": 0.0, "conduction": 1.49}, "amorphous Al₂O₃": {"valence": -1.87, "conduction": 4.24}}, "r²SCAN": {"monolayer WSe₂": {"valence": 0.0, "conduction": 1.41}, "amorphous Al₂O₃": {"valence": -1.73, "conduction": 2.56}}}, "binding_energy_eV": {"against a free H atom": {"with both in charge 0": {"HSE06": 5.32, "HISS": 5.39, "r²SCAN": 5.2}, "at the valence edge": {"HSE06": 4.99, "HISS": 5.1, "r²SCAN": 4.71}, "at mid-gap": {"HSE06": 4.12, "HISS": 4.19, "r²SCAN": 4.0}, "at the conduction edge": {"HSE06": 3.24, "HISS": 3.28, "r²SCAN": 3.3}}, "against interstitial H, as found at one place 4.8 Å into the amorphous Al₂O₃": {"at the valence edge, where HSE06 gives that the charge +1": {"HSE06": 1.92, "r²SCAN": 1.9}, "at mid-gap, where HSE06 gives that the charge +1": {"HSE06": 1.92, "r²SCAN": 1.9}, "at the conduction edge, where HSE06 gives that the charge −1": {"HSE06": 1.54, "r²SCAN": 1.67}}}, "reaction_energy_at_mid-gap_eV": {"exchanging atoms with H₂ molecules": {"HSE06": -1.85, "HISS": -1.93, "r²SCAN": -1.67}}, "effect on the gap of monolayer WSe₂": {"bare, it has the charge −1 across the gap, as a fixed charge or an ionised acceptor; with the passivant, it is neutral across the gap": ["HSE06", "HISS", "r²SCAN"]}, "lowest_held_charges_as_the_Fermi_level_rises_through_that_gap": {"bare": {"HSE06": ["−1"], "HISS": ["−1"], "TASK": ["−1"], "r²SCAN": ["−1"]}, "passivated": {"HSE06": ["0"], "HISS": ["0"], "r²SCAN": ["0"]}}, "charge_transition_levels_eV": {"bare": {"0/−1": {"HSE06": -0.33, "HISS": -0.29, "TASK": -0.89, "r²SCAN": -0.49}}, "passivated": "No deep level was found."}, "agreement_of_the_functionals": {"spread_of_the_binding_energy_at_mid-gap": "0.19 eV, or 5% of HSE06's binding energy", "all_give_the_reaction_with_the_elements_one_sign": true, "all_give_one_effect_on_the_gap": true}, "bare_at_mid-gap_in_HSE06": [{"charge": "−1", "net_spin_moment_mu_B": 0, "atoms": [{"atom": "O157", "bonds_angstrom": {"Al73": 1.716, "Al63": 1.74}, "bond_angles_degrees": [115.7], "iao_charge": -0.98, "iao_charge_in_the_clean_stack": -0.79}, {"atom": "Al51", "bonds_angstrom": {"O141": 1.762, "O194": 1.787, "O132": 1.815, "O175": 1.848}, "bond_angles_degrees": [93.2, 97.9, 102.1, 111.3, 115.3, 135.6], "iao_charge": 1.36, "iao_charge_in_the_clean_stack": 1.37}, {"atom": "O172", "bonds_angstrom": {"Al90": 1.709, "Al86": 1.761}, "bond_angles_degrees": [115.2], "iao_charge": -0.93, "iao_charge_in_the_clean_stack": -0.89}, {"atom": "Al63", "bonds_angstrom": {"O157": 1.74, "O182": 1.773, "O176": 1.873, "O156": 1.892}, "bond_angles_degrees": [88.0, 88.5, 104.7, 111.4, 126.0, 140.8], "iao_charge": 1.33, "iao_charge_in_the_clean_stack": 1.33}, {"atom": "O152", "bonds_angstrom": {"Al74": 1.771, "Al96": 1.783, "Al59": 1.904}, "bond_angles_degrees": [90.4, 99.6, 126.2], "iao_charge": -0.9, "iao_charge_in_the_clean_stack": -0.87}, {"atom": "Al73", "bonds_angstrom": {"O180": 1.706, "O157": 1.716, "O128": 1.864, "O167": 1.955}, "bond_angles_degrees": [93.1, 103.5, 104.0, 109.2, 114.0, 128.9], "iao_charge": 1.31, "iao_charge_in_the_clean_stack": 1.32}, {"atom": "O176", "bonds_angstrom": {"Al98": 1.759, "Al74": 1.808, "Al63": 1.873}, "bond_angles_degrees": [114.7, 117.8, 122.4], "iao_charge": -0.91, "iao_charge_in_the_clean_stack": -0.89}], "new_bonds_angstrom": {"Al51–O175": 1.85, "Al106–O156": 2.09}, "broken_bonds_angstrom": {"Al51–O172": 2.59, "Al63–O152": 2.73, "Al73–O176": 2.49}, "largest_move_of_a_host_atom_angstrom": {"within 5 Å": 0.82, "beyond": 0.99}, "localised_orbitals": [{"eV": -1.36, "spin": "both", "filling": 1.0, "share_on_the_near_atoms": 0.56, "largest_shares": {"O157": 0.35, "O182": 0.06, "Se34": 0.06}}, {"eV": -1.32, "spin": "both", "filling": 1.0, "share_on_the_near_atoms": 0.52, "largest_shares": {"O157": 0.28, "O176": 0.11, "Se43": 0.05, "Se34": 0.04}}], "included_correction_for_periodic_images_eV": 0.11}], "passivated_in_HSE06": [{"charge": "0", "net_spin_moment_mu_B": 0, "atoms": [{"atom": "O157", "bonds_angstrom": {"H216": 0.956, "Al73": 1.813, "Al63": 1.846}, "bond_angles_degrees": [109.6, 119.3, 123.8], "iao_charge": -0.79, "iao_charge_in_the_clean_stack": -0.79}, {"atom": "H216", "bonds_angstrom": {"O157": 0.956}, "iao_charge": 0.4, "iao_charge_in_the_clean_stack": 0.4}], "distances_across_the_defect_angstrom": {"O157–H216": 0.96}, "largest_move_of_a_host_atom_angstrom": {"within 5 Å": 0.06, "beyond": 0.06}, "included_correction_for_periodic_images_eV": 0.0, "near_atoms_angstrom": {"H216": [0.05, 0.4, -0.25], "O157": [-0.05, -0.4, 0.25], "Al73": [-1.56, -0.88, 1.13], "Al63": [1.42, -1.08, 1.14], "O182": [2.52, 0.19, 0.65], "O180": [-2.63, 0.28, 0.45], "O176": [-0.19, -2.13, 1.85], "Se43": [1.11, 0.81, -2.75], "O152": [1.14, -0.34, 2.96], "O170": [0.28, 2.37, 2.2], "H213": [-2.06, 2.67, 0.06], "O156": [2.17, -2.58, 0.66], "Se33": [-0.54, -2.07, -2.75], "O128": [-2.43, -2.45, 0.63], "O167": [-1.91, -0.83, 2.97], "Se36": [-2.19, 0.8, -2.79], "Al74": [-0.27, -1.41, 3.55], "Al98": [-1.24, -3.5, 1.42], "Al78": [1.08, 3.62, 1.37]}}], "hydrogen's_vibrations_in_r²SCAN": {"charge": "0", "stretches_with_only_that_bond's_atoms_moving_per_cm": [{"bond": "O157–H216", "length_angstrom": 0.96, "with_H": {"harmonic": 3823, "anharmonic_fundamental": 3647}, "with_D": {"harmonic": 2783, "anharmonic_fundamental": 2690}}], "harmonic_modes_of_its_H_with_all_other_atoms_held_per_cm": [486, 824, 3714], "their_zero_point_energy_eV": {"H": 0.311, "D": 0.22}}, "run_times": ["r²SCAN relaxation in our DFT code, 36 runs (219 to 221 atoms): 109 to 1,052 s each on 16 vCPUs (AMD EPYC, Intel Xeon).", "search of the defect's forms with the learned potential PET-MAD, 4 runs (219 to 221 atoms): 198 to 378 s each on 16 vCPUs (AMD EPYC, Intel Xeon).", "r²SCAN single point with a search for lower states in our DFT code, 6 runs (219 to 221 atoms): 331 to 462 s each on 16 vCPUs (AMD EPYC, Intel Xeon, Intel Xeon 6975P-C).", "r²SCAN rough single points on the proposed forms in our DFT code, 8 runs (219 to 221 atoms): 42 to 206 s each on 16 vCPUs (AMD EPYC, AMD EPYC 9755, Intel Xeon).", "HSE06 relaxation in our DFT code (220 atoms): 34 s on one H200.", "HSE06 single point with a search for lower states in our DFT code, 3 runs (220 to 221 atoms): 37 to 45 s each on one H200.", "HSE06 relaxation in our DFT code, 7 runs (219 to 221 atoms): 319 to 4,058 s each on 16 vCPUs (AMD EPYC, Intel Xeon, Intel Xeon Platinum 8259CL).", "HSE06 single point with a search for lower states in our DFT code, 3 runs (219 to 220 atoms): 629 to 804 s each on 32 vCPUs (AMD EPYC).", "HISS single point with a search for lower states in our DFT code, 3 runs (219 to 220 atoms): 803 to 1,685 s each on 32 vCPUs (AMD EPYC, Intel Xeon).", "HISS single point with a search for lower states in our DFT code (220 atoms): 72 s on one H100.", "TASK single point with a search for lower states in our DFT code, 3 runs (219 to 220 atoms): 304 to 1,025 s each on 16 vCPUs (AMD EPYC, Intel Xeon).", "relaxations with a learned potential, and not DFT, 5 runs (220 to 221 atoms): 6 to 18 s each on one shared H100.", "r²SCAN displacements of hydrogen in our DFT code (220 atoms): 671 s on 16 vCPUs (Intel Xeon)."]}